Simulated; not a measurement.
{"formula": "CsCuRuF6", "space_group": "C2/c", "property": "effective masses", "method": {"name": "r²SCAN without spin–orbit coupling or phonons, as the bare bands' conductivity masses, averaged over each edge's carriers at 300 K", "program": "The DFT code and BoltzTraP2 26.3.1"}, "notes": ["A carrier's mass is the harmonic mean over directions.", "The distance to the next band is the least at one k-point, among the states within 0.1 eV of the edge.", "The moments are held in their order, which a real crystal may have lost at 300 K. Another order, even of nearly the same energy, can halve or double a heavy mass.", "Values are capped at 50 mₑ. A heavier mass is only rough, and the interpolation's noise can make it far too light.", "Coordinates of k are in the reciprocal axes of the conventional cell.", "The remaining notes are on the crystal's structure and ground state.", "r²SCAN can choose the wrong magnetic order, or give one to a crystal that really has none."], "caution": "Some of these results are doubtful; see the notes after them.", "values": {"electron_mass_mₑ": 26, "electron_masses_by_direction_mₑ": {"along c": 9.4, "along b": "over 50", "normal to the bc plane": "over 50"}, "electron_density_of_states_mass_mₑ": 19, "effective_density_of_conduction_states_at_300_K_per_cm3": 2.1e+21, "conduction_bottom_at": "zone-boundary point k = (0.5, 0.5, −0.5)", "distance_to_the_next_conduction_band_of_its_spin_eV": 0.4, "hole_mass_mₑ": 6.0, "hole_masses_by_direction_mₑ": {"at 6° from the normal to the bc plane": 3.1, "along b": 8.1, "at 6° from c": 17}, "hole_density_of_states_mass_mₑ": 8.0, "effective_density_of_valence_states_at_300_K_per_cm3": 5.7e+20, "valence_top_at": "zone-boundary point k = (0, 1, 0)", "distance_to_the_next_valence_band_of_its_spin_eV": 0.15}, "structure": {"cell": {"a": 10.279, "b": 10.669, "c": 7.148, "beta": 132.78}, "sites": [["Cs", "4e", 0, 0.3647, 0.25], ["Cu", "4a", 0, 0, 0], ["Ru", "4c", 0.25, 0.25, 0], ["F", "4e", 0, 0.0593, 0.25], ["F", "4e", 0, 0.6773, 0.25], ["F", "8f", 0.2017, 0.1198, 0.1415], ["F", "8f", 0.2051, 0.1364, 0.7458]], "relaxed_in": "r²SCAN", "starting_structure": "a calculated one from the Alexandria database"}, "ground_state": {"method": "r²SCAN", "program": "dft", "energy_above_hull_meV_per_atom": 26, "magnetic_order": "antiferromagnetic"}, "notes_on_the_results": {"notes": ["Electrons, whose edge lies at the zone-boundary point k = (0.5, 0.5, −0.5): 9.38 mₑ along c, 150 along b and 250 normal to the bc plane, with a harmonic mean of 25.5. Their density-of-states mass, with all bands and valleys, is 18.9 mₑ. At the edge's own wavevector, the next band of its spin lies 0.53 eV higher. Among the states within 0.1 eV of the edge, that vertical distance falls to about 0.40 eV.", "The gap of these bands, 0.35 eV, is well under HSE06's, 2.34, but HSE06 can overstate the gaps of such compounds, so either may be the nearer.", "The remaining notes are on the crystal's structure and ground state.", "The crystal's relaxation began in space group Imma with 18 atoms in the primitive cell, and didn't keep that symmetry.", "Without a U, the gap in r²SCAN of a compound with moments on an open d shell can be several times too narrow.", "The ground state leaves out spin–orbit coupling, which is strong on Ru, and can change or remove the moments, and with them the order and any gap."], "on_the_method": {"known_error": "We have no test on magnets or on bands as narrow as its electrons' and holes', whose masses depend strongly on the functional, and whose real carriers often hop as small polarons."}}, "run_times": {"this_property": ["r²SCAN single point with band energies, 5 runs (18 atoms, 144 k-points, spin-polarised): from 42 s (bands at 1 k-point) to 2.4 min (bands at 320 k-points) on 16 vCPUs (Intel Xeon), summing to 7.4 min.", "BoltzTraP2, band interpolation and Boltzmann transport (18 atoms, 10 bands, 361 irreducible k-points): 8 s on 4 vCPUs (AMD EPYC).", "Together these used 2.0 vCPU-hours."]}}